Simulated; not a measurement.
{"formula": "ScNi3Si2", "space_group": "P6/mmm", "property": "magnetic moments under pressure", "method": {"name": "r²SCAN, from cells of slightly less and more volume with the shape and atoms relaxed, at 0 K", "program": "dft", "known_error": "In our tests of r²SCAN on three strongly magnetic metals, the net moment's fall with pressure was within 12% of the measured one in two of them, but three times too small in YFe₂, and in 29 crystals whose d ln m/d ln V was 1 or more, another meta-GGA found no magnetic order in half, and typically differed by a factor of two in the rest."}, "caution": "The crystal's structure or ground state is in some doubt; see the notes after the results.", "structure": {"cell": {"a": 4.962, "c": 3.617}, "sites": [["Sc", "1a", 0, 0, 0], ["Ni", "3g", 0.5, 0, 0.5], ["Si", "2c", "1/3", "2/3", 0]], "relaxed_in": "r²SCAN", "starting_structure": "a calculated one from the Alexandria database"}, "values": {"log_moment_slope_with_log_volume": 2.71, "hydrostatic_bulk_modulus_GPa": 174}, "ground_state": {"method": "r²SCAN", "program": "dft", "energy_above_hull_meV_per_atom": 52, "magnetic_order": "ferromagnetic"}, "notes_on_the_results": {"notes": ["With 2% less and more volume (steps of 0.02 in ln V), and the shape and atoms relaxed, in the same magnetic order, the pressure changes by +3.63 and −3.32 GPa, which is a bulk modulus of 174 GPa. Each 1% of volume changes a by 0.39% and c by 0.21%.", "The integral of the spin density's size, which is 0.15 μB per atom, changes by −5.44% when squeezed and by +5.39% when stretched, so d ln m/d ln V is 2.71. The net moment changes by −0.042 and +0.042 μB per formula unit.", "The remaining notes are on the crystal's structure and ground state.", "Another structure of this formula, one from Alexandria in space group C2/m, lies 46 meV per atom below the crystal.", "DFT often gives a metal weak moments that the real one lacks, so this one's may not be real."]}, "run_times": {"this_property": ["r²SCAN relaxation in a fixed cell, 7 runs (6 atoms, 1,400 k-points, spin-polarised, 1 step): 4 to 13 s each on 16 vCPUs, summing to 68 s."]}}